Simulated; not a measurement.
{"formula": "AgCd3Cl8", "space_group": "C2/m", "property": "Bader charges", "method": {"name": "r²SCAN+rVV10, with Bader's analysis of the density", "program": "our DFT code", "known_error": "In our tests on over 100 crystals, our DFT code's and VASP's mean charges of an element differed by 0.01 e in the median, and by about 0.3 e at most, in perchlorates, where our DFT code's match a calculation with all the electrons."}, "notes": ["Sites are numbered by element in the order of the structure's list, and are given only where an element's atoms differ by 0.05 e or more.", "A Bader charge is not an oxidation state: in a salt it's usually smaller, and in an alloy it also counts how the atoms share the space.", "Our own script averages the atoms' charges, and gives any maximum of the density on a bond between two like atoms of a non-metal or metalloid to those atoms.", "The remaining notes are on the crystal's structure and ground state.", "Without a U, the gap in r²SCAN+rVV10 of a compound with moments on an open d shell can be several times too narrow.", "r²SCAN+rVV10 can choose the wrong magnetic order, or give one to a crystal that really has none."], "values": {"mean_charges_e": {"Ag": 0.85, "Cd": 1.21, "Cl": -0.56}, "charges_of_unlike_sites_e": {"Cl1": -0.5, "Cl2": -0.6, "Cl3": -0.57}, "mean_basin_volumes_Å3": {"Ag": 16.5, "Cd": 15.7, "Cl": 28.4}}, "structure": {"cell": {"a": 12.183, "b": 7.75, "c": 7.354, "beta": 122.83}, "sites": [["Ag", "2a", 0, 0, 0], ["Cd", "2b", 0, 0.5, 0], ["Cd", "4f", 0.25, 0.25, 0.5], ["Cl", "4i", 0.2384, 0, 0.2337], ["Cl", "4i", 0.2435, 0, 0.7356], ["Cl", "8j", -0.0019, 0.2567, 0.2473]], "relaxed_in": "r²SCAN+rVV10", "starting_structure": "a calculated one from the Alexandria database"}, "ground_state": {"method": "r²SCAN+rVV10", "program": "our DFT code", "energy_above_hull_meV_per_atom": 18, "magnetic_order": "antiferromagnetic"}, "run_times": {"this_property": ["Our DFT code, r²SCAN+rVV10 single point with Bader charges (24 atoms, 168 k-points, spin-polarised): 75 s on 16 vCPUs (AMD EPYC)."]}}